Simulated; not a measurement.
{"formula": "Sr3Si2B6O16", "space_group": "P-1", "property": "vacancy", "of": {"defect": "B vacancy", "site": ["B", "2i", 0.4659, 0.3121, 0.9624], "charge": 0}, "method": {"name": "r²SCAN supercell, relaxed in a fixed cell", "program": "dft", "known_error": "In 25 pure metals the vacancy's energy was 0.3 eV from the measured one on average and up to 1.1 eV off, and five vacancies other than O's in compounds with a gap were 0.2 to 1.1 eV too low; no alloy or metallic compound was checked, and of magnetic compounds only two oxides, whose O vacancies were 0.3 and 0.9 eV too high."}, "notes": ["It is in a supercell of 108 atoms that repeats every 10.1 Å.", "In the compound the chemical potential of B is at most its element's, and wherever it is lower, the vacancy costs less by as much.", "Only the neutral defect was calculated, though in a crystal with a gap a charged one may cost less.", "An element's sites are numbered in the order in which the structure lists them.", "The remaining notes are on the crystal's structure and ground state.", "The gap in r²SCAN is typically 20 to 30% too narrow, by our tests."], "caution": "Some of these results are doubtful; see the notes after them.", "values": {"formation_energy_with_its_atom_put_in_its_element_eV": 9.11, "the_same_with_no_atom_moved_eV": 10.85, "element_as": "α-rhombohedral B (space group R-3m)", "change_of_net_moment_muB": 1.0}, "structure": {"cell": {"a": 4.943, "b": 7.312, "c": 8.329, "alpha": 76.55, "beta": 77.62, "gamma": 89.26}, "sites": [["Sr", "1a", 0, 0, 0], ["Sr", "2i", 0.0981, 0.5931, 0.7495], ["Si", "2i", 0.2894, 0.1855, 0.5538], ["B", "2i", 0.2775, 0.7434, 0.3068], ["B", "2i", 0.4667, 0.0867, 0.246], ["B", "2i", 0.4659, 0.3121, 0.9624], ["O", "2i", 0.0243, 0.3008, 0.6222], ["O", "2i", 0.1903, 0.3229, 0.9865], ["O", "2i", 0.2757, 0.1775, 0.363], ["O", "2i", 0.2866, 0.9794, 0.6822], ["O", "2i", 0.3332, 0.9352, 0.2039], ["O", "2i", 0.3628, 0.6109, 0.1963], ["O", "2i", 0.403, 0.7723, 0.909], ["O", "2i", 0.4226, 0.7069, 0.4483]], "relaxed_in": "r²SCAN", "starting_structure": "a guess, made by putting other elements into another crystal's structure, and relaxing or resizing it with learned potentials"}, "ground_state": {"method": "r²SCAN", "program": "dft", "energy_above_hull_meV_per_atom": 0, "magnetic_order": "none"}, "notes_on_the_results": {"notes": ["Of the sites that DFT relaxed, the cheapest is B3.", "Relaxing moves the nearest atoms: 3 O by between 0.53 Å inwards and 0.22 Å outwards. The distances that shorten by 0.4 Å or more, to under 3.6 Å, are 1 O–Sr from 3.10 to 2.64 Å, 1 O–O from 2.39 to 1.43 Å, 1 B–O from 3.00 to 2.36 Å and 1 O–O from 4.39 to 3.59 Å.", "The crystal's gap in r²SCAN is 6.52 eV, and the vacancy leaves 1.0 electrons in it, about 0.4 eV above the valence band, and 2.0 electrons in it, about 0.9 eV above the valence band, and 1.0 empty states in it, about 2.2 eV above the valence band, and 2.0 empty states in it, about 5.9 eV above the valence band. Further filled levels lie up to about 0.2 eV above the valence band.", "Many real oxides, nitrides and halides trap a hole on one or two anions beside a cation's vacancy, and a functional without exact exchange tends to spread it. So such a vacancy's empty levels may lie much deeper in the gap, and nothing here shows that it is a shallow acceptor.", "A learned potential (PET-OMat) gave DFT its first guesses. It also pushed the atoms around this vacancy to look for other minima, and the lowest that it reached in that way led DFT to the form that counts. Such a search can miss a still lower one. From the undistorted crystal, DFT reached the same energy. Six further starting structures for DFT, on one of the sites, had a new bond between two of the vacancy's anions, or one anion moved into the empty site. Those gave no clearly lower form. Also relaxed: B3 from a starting structure with an anion in the empty site, 0.57 eV higher (its largest move is O's 1.64 Å, its shortest new contact is O–O at 1.32 Å and its highest filled level lies about 1.3 eV above the valence band); B1 from a pushed guess, 1.39 eV higher (its largest move is O's 0.59 Å and its shortest new contact is O–O at 1.48 Å); B3 from a starting structure with bonded anions, 1.69 eV higher (its largest move is O's 0.99 Å, its shortest new contact is O–O at 1.45 Å and its highest filled level lies about 1.7 eV above the valence band). A further site was relaxed only with that potential, which can't rule out B2."]}, "run_times": {"this_property": ["The learned potential PET-OMat, relaxations of a supercell with a vacancy (107 atoms, 3 defect positions): 4.2 min on 16 vCPUs (AMD EPYC).", "r²SCAN relaxation in a fixed cell, 21 runs (8 k-points): from 33 s (108 atoms, 6 steps) to 2.1 min (107 atoms, spin-polarised, 11 steps) on 16 vCPUs (AMD EPYC), summing to 28 min.", "r²SCAN single point, 24 runs: from 12 s (27 atoms, 72 k-points) to 87 s (107 atoms, 18 k-points, spin-polarised) on 16 vCPUs (AMD EPYC), summing to 20 min.", "r²SCAN single point (27 atoms, 32 k-points): 14 s on 4 vCPUs (AMD EPYC).", "Together these used 14 vCPU-hours.", "Its runs, timed or not, include those on the perfect crystal, but not any shared ones behind its element's energy."]}}